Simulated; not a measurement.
{"film": "amorphous Al–Sn–Zn oxide (Al:Sn:Zn = 1:2:4)", "defect": "an oxygen vacancy", "series": "Oxygen vacancies in amorphous Al–Sn–Zn oxide (Al:Sn:Zn = 1:2:4), from site to site", "method": "Plane-wave PAW DFT in our DFT code, at the one k-point (¼, ¼, ¼) and at the film's own fixed lattice. r²SCAN found the structures, with the middle of a smooth cutoff at 330 eV in the searches and then at 540 eV. HSE06, DD-PBE0 and HISS are single points at those structures, at 510 eV. DD-PBE0 has 1/ε∞ = 0.287 of exact exchange, by the film's calculated ε∞, and HISS is a double range-separated hybrid. An even number of electrons was relaxed without spin, and then tested for a lower magnetic state in r²SCAN, but in the hybrids only at saddles with a narrow gap. \"HSE06, relaxed\" is no single point, but has each structure converged again in HSE06. At each charge DFT relaxed starting structures about the site, and for a full shell that stayed there a learned potential proposed more. The lowest form at the site was taken, which needn't be the lowest in the cell. Where hops were searched, it then settled, step by step, into any lower minimum that it reaches with its electrons kept, either over less than 0.2 eV or, if that minimum is no hop away, by a way no higher than its lowest hop. Values are for the settled form unless they say otherwise. A vacancy lies at that O site of the perfect film which is left over when all O are matched to those by the least movement, so it can move while trapped electrons stay on some of the same metals. An ionised one often settles at another site, and its main level then includes that move. Annealing, which wasn't done, would let an ionised one find lower sites and the glass close up further about it, and so raise its levels. Where no other start held two electrons, some moved metals or an O by 1 to 3 Å to make room for them, and how fast such a form arises is unknown. A formation energy has the Fermi level at the conduction edge, counts O from ½O₂ and H from ½H₂ at rest, and has Kumagai and Oba's correction for a charge's images. A level (q/q′) is the Fermi level at which those charges tie. Levels are counted from the same method's conduction edge in the perfect cell, with its atoms at rest, so a negative one is in the gap and a positive one in the band. That edge is at Γ, from a 2×2×2 mesh. Electrons that spread over more than a quarter of the atoms are the band's, and give no value. Atoms' shares and charges, lengths and harmonic wavenumbers are r²SCAN's. A free energy adds the ideal gas and three modes for each atom that comes or goes, and no other change in the film's vibrations or edges. To see whether the glass itself had relaxed, each full shell's form was undone, with any missing O put back in the best of up to 25 holes. A form one hop away wasn't, and may include such a gain. It's the end of one of the lowest few hops, and others may end lower. A metal counts as bonded to O and to H within 2.35 and 2.2 Å for Al, 2.6 and 2.35 Å for Sn and 2.5 and 2.25 Å for Zn. A bond to O is broken or made if it passes that by 0.15 Å on both sides. Coordinates are in Å from the O, the vacant site, the H or the middle of two H.", "film's_making": "The film is modelled by 6 cubic and periodic cells of 165 atoms, with no surface and no hydrogen of their own. They're fully oxidised (Al at +3, Sn at +4, Zn at +2), so no cation dopes them, and they have no carriers. A learned potential cooled each from a melt, at 30 K/ps from 1,900 to 700 K, at no pressure. Its cations began mixed at random, and cells so small can't show whether they would separate. r²SCAN relaxed the cells to zero pressure, though a cube keeps a shear stress, mostly of 1 to 2 GPa, and aged them: it put a vacancy (neutral, and +2) or a proton at each O, or a hydride beside each metal atom, relaxed, undid that and relaxed again, and kept forms that were over 0.04 eV lower with no O–O or metal–metal bond. A wider search can still find lower ones. A sputtered or ALD film isn't made so, and its structure may differ.", "known_errors": "A random sample of defects was repeated, across some tens of amorphous oxides of In or Sn with various other cations. At the same structures, 34 r²SCAN levels differed in VASP by 0.03 eV, and 70 formation energies by 0.05 (root mean squares; 2 and 4% of the gap). From each method's conduction edge, 136 levels lay on average 0.53 eV higher in r²SCAN than in the RPA with G₀W₀'s edge, and 0.38 higher in HSE06 (20 and 14% of G₀W₀'s gap). DD-PBE0's and HISS's differed from the RPA's by 2 and 4% of it (root mean squares), though their gaps are 19 and 23% wider. None of those was a one-electron level, or that of a hydroxyl's own search. The following tests are of the same methods in amorphous In–Ga–Zn oxides, and not in this film. At 34 sites r²SCAN's search was repeated with twice the effort and another seed. Of their 60 forms, 49 kept their energy within 0.05 eV. Seven came out lower, by up to 0.4 eV (about 30% of r²SCAN's gap), and four higher, by up to 0.75. Forms in five compositions were relaxed again in cells eight times as large, in r²SCAN at the lower cutoff and with no new search. Some bare vacancies then gave their electrons to the band, and fell by 0.4 to 1.5 eV (30% of r²SCAN's gap or more), so the small cell can hold forms that a film wouldn't. They were all three neutral ones whose filled level lay within 0.3 eV of the conduction edge, three of 13 from there to 0.7, and seven of nine at +1 within 0.6, but none of 13 deeper forms. With electrons kept at the defect, 39 levels moved by 0.05 eV (root mean square; 4% of that gap), and 81 formation energies by 0.06, but 20 others, in which more than five atoms move over 0.5 Å, by 0.18 (15%). Where the ionised vacancy barely stays at its site, how far it settles depends on the search. ", "lab_check": "Nothing that this method gives for defects in this film has been checked against measurements. Against six measured amorphous oxides with Sn or Mg, HSE06's gaps were on average 31% too narrow, and HISS's and DD-PBE0's 12 and 15% off (root mean squares). What follows is of the same method in oxides of In, Ga and Zn alone. We found no measured thermodynamic level or formation energy of this defect in an amorphous film, so those and their trends with composition are unchecked. In crystalline ZnO, each method makes the vacancy deep, with no stable +1 charge, as is observed. Its filled level's depth there was 32% (1.0 eV) less than its absorption peak's energy in HSE06, which misses our bar of 0.8 eV, and 9 to 11% less in DD-PBE0 and HISS. With no bar set, 53 neutral vacancies' filled levels in amorphous InGaZnO₄ were compared with the mean optical depths of states in two sorts of transistor, which were put down to vacancies only by comparison with DFT. On average HSE06's were 17 and 31% too shallow, DD-PBE0's 36 and 13% too deep, and HISS's within 15%. HSE06's gap of amorphous InGaZnO₄ is 21% under measured ones, and DD-PBE0's and HISS's are 8 to 9% over.", "cell": {"atoms": "Al10 Sn20 Zn40 O95", "side_Å": 12.66, "film's_density_g/cm³": 5.56}, "site": "cell 5, site 91 (Zn4), an O that was chosen at random, apart from its cell's others", "that_O_in_the_perfect_film": {"its_metals_(and_how_many_O_each_has)": "Zn at 1.90 Å (4 O), Zn at 1.96 Å (5 O), Zn at 1.98 Å (4 O), Zn at 2.01 Å (5 O)", "Bader_charge_e": -1.27, "electron's_potential_energy_over_the_mean_at_O_eV": 0.13, "atoms_within_3.5_Å_xyz": "O 0.00 0.00 0.00; Zn 0.57 1.81 0.09; Zn -0.65 -0.67 1.72; Zn -0.93 -0.33 -1.72; Zn 1.54 -1.24 -0.35; O 0.65 -1.51 -2.16; O 0.86 -2.00 1.79; O -2.48 0.23 1.51; O 0.26 2.32 -1.76; O 2.99 -0.52 0.87; Zn -2.94 -1.38 0.39; O -2.68 -1.17 -1.49; O -1.65 -2.67 1.22; O -0.87 3.22 0.76; O 2.11 2.58 0.88"}, "cell's_gap_eV": {"r²SCAN": 1.45, "HSE06": 2.59, "DD-PBE0": 3.66, "HISS": 3.51, "HSE06, relaxed": 2.63}, "calculated_static_permittivity_in_the_correction": 12.4, "charges": [{"charge": "+2", "starting_structures": "27", "film's_change": {"furthest_move": "Zn by 1.50 Å", "move_over_0.5_Å": "8 Zn and 6 O", "bonds_broken": "2 Sn–O and 7 Zn–O", "bonds_made": "2 Sn–O and 9 Zn–O"}, "atoms_within_3.5_Å_xyz": "Zn 0.27 1.58 0.48; O -1.35 0.72 1.11; Zn 1.55 -1.46 -0.15; O 0.47 -1.50 -1.68; Zn -0.79 -0.15 -2.17; O 0.14 1.86 -1.60; O 0.88 -2.00 1.67; Zn -1.58 -0.79 2.29; O 2.99 -0.52 0.80; O 1.95 2.39 0.89; O -2.53 -1.07 -1.69; O -1.71 -2.70 1.38", "formation_energy_eV": {"r²SCAN": 3.09, "HSE06": 3.44, "DD-PBE0": 4.44, "HISS": 4.64, "HSE06, relaxed": 3.46}, "of_which_the_images'_correction_in_r²SCAN_eV": 0.37}, {"charge": "+1", "starting_structures": "4, of which 1 gave electrons to the conduction band", "trapped_electrons": {"of_the_highest_filled_level": "Zn with 3 O has 24% (and gains 0.35 e), Zn with 3 O has 19% (and gains 0.28 e)", "closest_of_those_metals": "Zn–Zn at 2.71 Å, against 3.21 in the perfect film"}, "film's_change": {"furthest_move": "Zn by 1.11 Å", "move_over_0.5_Å": "2 Zn", "bonds_broken": "3 Zn–O", "bonds_made": "3 Zn–O"}, "trapped_electrons'_Kohn–Sham_level_eV": {"r²SCAN": -0.77, "HSE06": -1.38, "DD-PBE0": -2.35, "HISS": -1.98, "HSE06, relaxed": -1.36}, "formation_energy_eV": {"r²SCAN": 3.78, "HSE06": 3.82, "DD-PBE0": 4.33, "HISS": 4.49, "HSE06, relaxed": 3.86}, "of_which_the_images'_correction_in_r²SCAN_eV": 0.1}, {"charge": "0", "starting_structures": "37, of which 9 gave electrons to the conduction band", "trapped_electrons": {"of_the_highest_filled_level": "Zn with 3 O has 18% (and gains 0.51 e), Zn with 3 O has 16% (and gains 0.47 e), Zn with 3 O has 11% (and gains 0.26 e)", "closest_of_those_metals": "Zn–Zn at 2.47 Å, against 3.21 in the perfect film"}, "film's_change": {"furthest_move": "Zn by 1.09 Å", "move_over_0.5_Å": "5 Zn and 1 O", "bonds_broken": "4 Zn–O", "bonds_made": "2 Zn–O"}, "atoms_within_3.5_Å_xyz": "Zn 1.27 -0.88 -0.04; Zn 0.49 1.60 0.20; Zn -0.36 -0.13 1.74; O 0.51 -1.60 -1.63; Zn -0.98 -0.66 -2.27; O 0.80 -1.91 1.78; O -2.37 0.24 1.45; O 0.26 2.24 -1.65; O 2.99 -0.52 0.81; Zn -2.80 -1.40 0.38; O -2.70 -1.16 -1.54; O 2.05 2.58 0.86; O -0.89 3.23 0.78; O -1.70 -2.79 1.16", "trapped_electrons'_Kohn–Sham_level_eV": {"r²SCAN": -0.86, "HSE06": -1.53, "DD-PBE0": -2.48, "HISS": -2.08, "HSE06, relaxed": -1.55}, "formation_energy_eV": {"r²SCAN": 3.44, "HSE06": 3.23, "DD-PBE0": 3.28, "HISS": 3.52, "HSE06, relaxed": 3.22}, "a_lower_form_one_hop_away": {"hop": "the vacancy moves", "barrier_in_r²SCAN_eV": 1.28, "formation_energy_eV": {"r²SCAN": 2.63, "HSE06": 2.48, "DD-PBE0": 2.56, "HISS": 2.89, "HSE06, relaxed": 2.47}}}], "level_(+2/0)_from_the_conduction_edge_eV": {"r²SCAN": 0.17, "HSE06": -0.11, "DD-PBE0": -0.58, "HISS": -0.56, "HSE06, relaxed": -0.12}, "that_level_with_the_lower_forms_one_hop_away_eV": {"r²SCAN": -0.23, "HSE06": -0.48, "DD-PBE0": -0.94, "HISS": -0.87, "HSE06, relaxed": -0.49}, "stable_charge_at_the_conduction_edge,_before_any_hop": {"r²SCAN": "+2", "HSE06": "0", "DD-PBE0": "0", "HISS": "0", "HSE06, relaxed": "0"}, "those_methods_agree_on_it": false, "levels_with_every_charge_at_the_chosen_site_eV": {"(+2/+1)": {"r²SCAN": 0.69, "HSE06": 0.39, "DD-PBE0": -0.12, "HISS": -0.14, "HSE06, relaxed": 0.4}, "(+1/0)": {"r²SCAN": -0.34, "HSE06": -0.6, "DD-PBE0": -1.05, "HISS": -0.98, "HSE06, relaxed": -0.65}}, "correlation_energy_U_there,_the_second_electron's_level_less_the_first's_eV": {"r²SCAN": -1.03, "HSE06": -0.98, "DD-PBE0": -0.93, "HISS": -0.83, "HSE06, relaxed": -1.05}, "notes": ["At charge +2, the film doesn't go back once the defect is undone, but in r²SCAN stays 0.95 eV over where it began.", "In r²SCAN, the other charge is the stable one after that hop."], "note_on_the_runs": "A run of rough relaxations has up to four, with the time of all and the steps of the longest.", "run_times": ["rough r²SCAN relaxations of a search, in our DFT code, 36 runs (164 to 165 atoms): 94 to 2,054 s each on 4 vCPUs (AMD EPYC, Intel Xeon).", "relaxations with a learned potential, and not DFT, 2 runs (164 atoms): 6 to 8 s each on one shared H100.", "r²SCAN relaxation and single point, in our DFT code, 5 runs (164 to 165 atoms): 188 to 1,333 s each on 8 vCPUs (AMD EPYC, Intel Xeon).", "single points in HSE06, DD-PBE0, HISS, with the search for lower states, in our DFT code, 4 runs (164 to 165 atoms): 37 to 102 s each on one H100.", "HSE06 relaxation and single point, in our DFT code, 4 runs (164 to 165 atoms): 22 to 63 s each on one H100.", "the molecule O₂ in each method, in our DFT code (2 atoms): 88 s on one H200.", "r²SCAN force constants by finite differences, in our DFT code (165 atoms): 424 s on 8 vCPUs (Intel Xeon).", "single points in r²SCAN, HSE06, DD-PBE0, HISS, with the search for lower states, in our DFT code (165 atoms): 123 s on one H100.", "single points in HSE06, with the search for lower states, in our DFT code (165 atoms): 40 s on one H100."]}